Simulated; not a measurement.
{"formula": "C7H8ClNO2", "space_group": "P2_1/c", "property": "band gap", "method": {"name": "HSE06, without phonons or spin–orbit coupling, but for the values that name the coupling", "program": "dft", "known_error": "In our tests on crystals of molecules or rare-gas atoms, HSE06's gap was 2 to 4.6 eV narrower than our G₀W₀'s and 3.8 narrower than one measured band gap, though 0.3 above one edge of absorption."}, "notes": ["HSE06's band edges were sought on its k-mesh, at points where the ground state's bands lie at or near their edges, and where its own levels pointed to a narrower gap. So a place that symmetry doesn't fix is usually taken from those bands, and is only rough.", "Coordinates of k are in the reciprocal axes of the conventional cell."], "structure": {"cell": {"a": 5.594, "b": 8.087, "c": 16.463, "beta": 98.12}, "sites": [["C", "4e", 0.0337, 0.123, 0.1311], ["C", "4e", 0.0752, 0.7119, 0.0157], ["C", "4e", 0.138, 0.1966, 0.0002], ["C", "4e", 0.1353, 0.6363, 0.0979], ["C", "4e", 0.1751, 0.7177, 0.3823], ["C", "4e", 0.194, 0.1142, 0.0741], ["C", "4e", 0.2287, 0.6983, 0.9562], ["H", "4e", 0.0464, 0.43, 0.2972], ["H", "4e", 0.0539, 0.0926, 0.2574], ["H", "4e", 0.2525, -0.0258, 0.2138], ["H", "4e", 0.2563, 0.19, 0.9535], ["H", "4e", 0.2955, 0.7237, 0.3361], ["H", "4e", 0.3574, 0.0411, 0.0875], ["H", "4e", 0.3452, 0.4844, 0.1622], ["H", "4e", 0.3913, 0.6244, 0.9678], ["O", "4e", 0.0236, 0.6739, 0.1542], ["O", "4e", 0.3152, 0.5302, 0.1049], ["N", "4e", 0.0791, 0.025, 0.2055], ["Cl", "4e", 0.414, 0.1411, 0.7683]], "relaxed_in": "r²SCAN+rVV10", "starting_structure": "a measured one from the Crystallography Open Database"}, "values": {"band_gap_eV": 4.47, "gap_type": "indirect", "valence_top_at": "near k = (0, 0.43, 0)", "conduction_bottom_at": "zone-boundary point k = (0.5, 0, 0)", "least_direct_gap_eV": 4.54, "least_direct_gap_at": "zone-boundary point k = (0.5, 0, 0)", "band_gap_with_spin_orbit_eV": 4.47}, "ground_state": {"method": "r²SCAN+rVV10", "program": "dft", "energy_above_hull_meV_per_atom": 168, "band_gap_eV": 3.66, "magnetic_order": "none"}, "notes_on_the_results": {"notes": ["Spin–orbit coupling doesn't change the gap in r²SCAN on this structure, and so is taken not to change HSE06's.", "The remaining notes are on the crystal's structure and ground state.", "Its volume ends 6% smaller than in the measured structure from which it began. The calculation leaves out thermal and zero-point expansion."]}, "run_times": {"this_property": ["HSE06 single point with band energies (76 atoms, 8 k-points, bands at 6 k-points): 40 s on 32 vCPUs (Intel Xeon).", "r²SCAN single point, 2 runs (76 atoms): 16 s (16 k-points) and 29 s (56 k-points) on 16 vCPUs (Intel Xeon).", "r²SCAN single point with band energies, 3 runs (76 atoms, 16 k-points): from 18 s (bands at 57 k-points) to 31 s (bands at 37 k-points) on 16 vCPUs, summing to 78 s.", "r²SCAN+SOC single point with band energies (76 atoms, 16 k-points, with a search for the band edges over many further k-points): 40 s on 16 vCPUs (Intel Xeon).", "Together these used 65 vCPU-minutes.", "Of these, the runs added for a study of the band edges with spin–orbit coupling (methods run: r²SCAN, r²SCAN+SOC) used 43 vCPU-minutes.", "A calculation may also rest on runs that weren't added for it."]}}